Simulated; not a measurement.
{"formula": "KInSiSe3", "space_group": "P-1", "property": "Bader charges", "method": {"name": "r²SCAN+rVV10, with Bader's analysis of the density", "program": "our DFT code", "known_error": "In our tests on over 100 crystals, our DFT code's and VASP's mean charges of an element differed by 0.01 e in the median, and by about 0.3 e at most, in perchlorates, where our DFT code's match a calculation with all the electrons."}, "notes": ["A Bader charge is not an oxidation state: in a salt it's usually smaller, and in an alloy it also counts how the atoms share the space.", "Our own script averages the atoms' charges, and gives any maximum of the density on a bond between two like atoms of a non-metal or metalloid to those atoms.", "The remaining notes are on the crystal's structure and ground state.", "The gap in r²SCAN+rVV10 is typically 20 to 30% too narrow, by our tests."], "values": {"mean_charges_e": {"K": 0.83, "In": 0.57, "Si": 2.2, "Se": -1.2}, "mean_basin_volumes_Å3": {"K": 22.3, "In": 31.4, "Si": 8.4, "Se": 37.3}}, "structure": {"cell": {"a": 6.915, "b": 6.979, "c": 8.736, "alpha": 90.31, "beta": 69.08, "gamma": 64.25}, "sites": [["K", "2i", 0.1091, 0.0815, 0.1741], ["In", "2i", 0.2821, 0.3359, 0.5876], ["Si", "2i", 0.4436, 0.4613, 0.1816], ["Se", "2i", 0.2637, 0.7191, 0.4098], ["Se", "2i", 0.2278, 0.5352, 0.0177], ["Se", "2i", 0.4534, 0.8741, 0.7613]], "relaxed_in": "r²SCAN+rVV10", "starting_structure": "a calculated one from the Open Quantum Materials Database"}, "ground_state": {"method": "r²SCAN+rVV10", "program": "our DFT code", "energy_above_hull_meV_per_atom": 90, "magnetic_order": "none"}, "run_times": {"this_property": ["Our DFT code, r²SCAN+rVV10 single point with Bader charges (12 atoms, 120 k-points): 16 s on 16 vCPUs (Intel Xeon)."]}}